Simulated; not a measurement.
{"formula": "NbO2", "space_group": "P2_1/c", "property": "band gap's change with temperature", "method": {"name": "the non-adiabatic theory of Allen, Heine and Cardona, with r²SCAN's electrons and harmonic phonons from displaced atoms in a supercell", "program": "VASP 6.6.1, with our DFT code for the Born charges, the electronic permittivity and the expansion's effect on the gap; UPET 0.3.1 for the learned potentials; phonopy 4.13.0 to test the phonons; and our own scripts for the force constants, the longest polar waves, Fröhlich's estimate and the expansion", "known_error": "In our tests on tetrahedral group IV, III–V and II–VI semiconductors, 12 slopes near 300 K were typically 12% off measurement, mostly too gentle, and 15 zero-point shifts 40% off (most against the values in Miglio et al., arXiv:2011.12765), mostly too large in size, but other crystals may err far more: in LiH the method missed nearly all of the gap's measured fall from 0 to 300 K."}, "notes": ["Each shift, and each change of the cell, is from the static crystal, whose atoms are at rest. A band edge's shift is positive upward in energy. The edges' wave vectors are the ground state's, and a real or warm crystal may order its valleys otherwise. Excitons, spin–orbit coupling and the phonons' anharmonicity are left out.", "The thermal expansion is by the quasi-harmonic approximation to first order, in the learned potential PET-OMAD, on a structure that the potential relaxed and DFT didn't. Its strains are put on the cell that is given, and DFT gives their effect on the gap.", "The phonons were calculated in one supercell, of 96 atoms and with one wave vector for its electrons, and interpolated to a mesh of 16×16×16, with a correction for longer polar waves.", "A broadening of the levels by 20 meV leaves the polar phonons' part of the slope unsure by about 20%, and usually too steep.", "Fröhlich's binding, αħω, is what the field of the polar phonons alone would give a carrier at its band edge, and is only for comparison. Its mass is the square of the mean of √m over directions and over the edge's bands, a polar phonon's energy from the edge.", "A band edge's k is in the reciprocal vectors of the cell that is given."], "caution": "Some of these results are doubtful; see the notes after them.", "structure": {"cell": {"a": 5.692, "b": 4.845, "c": 5.7, "beta": 116.53}, "sites": [["Nb", "4e", 0.2309, 0.0227, 0.2156], ["O", "4e", 0.1242, 0.7281, 0.404], ["O", "4e", 0.4045, 0.1997, 0.6083]], "relaxed_in": "r²SCAN", "starting_structure": "a calculated one from the Open Quantum Materials Database"}, "values": {"slope_at_300_K_meV_per_K": null, "zero_point_shift_meV": null, "shift_at_300_K_meV": null, "change_from_0_to_300_K_meV": null, "band_gap_at_300_K_in_r²SCAN_eV": null, "by_vibrations_at_a_fixed_lattice": {"slope_at_300_K_meV_per_K": -0.17, "zero_point_shift_meV": -154, "shift_at_300_K_meV": -173}, "valence_edge_at_a_fixed_lattice": {"at": "the zone-boundary point k = (0.5, 0, 0)", "slope_at_300_K_meV_per_K": 0.23, "zero_point_shift_meV": 125, "shift_at_300_K_meV": 158}, "conduction_edge_at_a_fixed_lattice": {"at": "the zone-boundary point k = (0.5, 0.5, −0.5)", "slope_at_300_K_meV_per_K": 0.06, "zero_point_shift_meV": -30, "shift_at_300_K_meV": -15}, "frohlich_coupling": {"hole": 1.4, "electron": 0.72}, "frohlich_binding_meV": {"hole": 88, "electron": 45}, "frohlich_mass_m_e": {"hole": 2.5, "electron": 0.68}, "mean_electronic_permittivity": 10.7, "mean_static_permittivity": 28.6, "mean_polar_phonon_meV": 62, "mean_phonon_meV": 45, "rms_displacement_along_one_axis_pm": {"O": {"0 K": 5.6, "300 K": 7.8}, "Nb": {"0 K": 3.1, "300 K": 5.7}}}, "measured": ["Measured on NbO2 (low-temperature phase (distorted rutile), I41/a): electronic permittivity 7.2 (in the basal plane, 298 K, IR reflectance oscillator fit).", "Measured on NbO2 (low-temperature tetragonal, I41/a): static permittivity 17.5 (along c, 298 K, IR reflectance oscillator fit)."], "ground_state": {"method": "r²SCAN", "program": "our DFT code", "energy_above_hull_meV_per_atom": 0, "band_gap_eV": 0.41, "magnetic_order": "none"}, "notes_on_the_results": {"notes": ["The expansion changes the volume by +0.90% at 0 K and +1.56% at 300 K, by which temperature it has changed a by +1.65%, b by +0.69% and c by +0.54%.", "That would move the gap by −22 meV at 0 K and −58 meV at 300 K, with a slope of −0.180 meV/K.", "A second learned potential, PET-MAD, gives its own expansion, likewise of a structure that it relaxed, which moves the gap by +3 meV at 0 K and +9 meV at 300 K, with a slope of +0.031 meV/K.", "The two potentials differ too much for either to be trusted.", "With that expansion the gap's shifts at 0 and 300 K would be −176 and −231 meV, with a slope of −0.346 meV/K. Those totals are too unsure to be among the values, and the shifts at a fixed lattice aren't those of a real crystal.", "Halving that mesh moves the shifts at 0 and 300 K by 4 and 4 meV, and the slope by 0.01 meV/K.", "Another valley lies close to the conduction edge, and may shift differently.", "The gap is narrower than any on which the supercell's one wave vector has been tested, so that may screen the vibrations wrongly.", "In VASP's runs for the vibrations, the gap between the wave vectors of the ground state's edges is 0.41 eV before any shift.", "The remaining notes are on the crystal's structure and ground state.", "In r²SCAN, a gap as narrow as this crystal's is often half the real one, or less."]}, "run_times": {"this_property": ["Our DFT code, r²SCAN single point, 8 runs (12 atoms): from 12 s (160 k-points) to 24 s (256 k-points) on 4 vCPUs (AMD EPYC), summing to 2.3 min.", "Our DFT code, r²SCAN DFPT permittivity and Born charges with their ground state (12 atoms, 160 k-points, further k-points of its own for the field's response): 21 s on 16 vCPUs (AMD EPYC).", "The learned potential PET-OMAD, relaxation, and quasi-harmonic phonons in supercells (12-atom unit cell): 2.9 min on 4 vCPUs (AMD EPYC).", "Our DFT code, r²SCAN single point with band energies, 9 runs (12 atoms, 160 k-points): from 9 s (bands at 5 k-points) to 20 s (bands at 73 k-points) on 4 vCPUs (AMD EPYC), summing to 2.3 min.", "The learned potential PET-MAD, relaxation, and quasi-harmonic phonons in supercells (12-atom unit cell): 2.4 min on 4 vCPUs (Intel Xeon)."]}}